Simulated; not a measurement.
{"formula": "SrRhSb", "space_group": "P2_1/c", "property": "plasma frequency and Fermi velocity", "method": {"name": "r²SCAN+rVV10", "program": "The DFT code and BoltzTraP2 26.3.1", "known_error": "In our tests on 28 metals, its plasma frequencies missed the measured ones by 13% in the median and were mostly too high, most of all in the magnets Fe and FeSn, at 1.7 and 2.6 times the measured."}, "notes": ["BoltzTraP2 interpolated the bands from 1408 irreducible k-points. The sums over the Fermi surface are at 300 K, without spin–orbit coupling. The plasma frequency is Drude's, unscreened. All electrons are taken to have one mean free path λ, which isn't calculated. Correlations that make electrons heavier are left out."], "values": {"plasma_frequency_eV": 1.99, "rms_fermi_velocity_1e5_m_per_s": 3.88, "resistivity_times_mean_free_path_1e-16_ohm_m2": 51.3, "lowest_plasma_frequency_eV": 1.55, "highest_plasma_frequency_eV": 2.25, "resistivity_times_mean_free_path_along_best_axis_1e-16_ohm_m2": 41.3, "resistivity_times_mean_free_path_along_worst_axis_1e-16_ohm_m2": 82.9}, "structure": {"cell": {"a": 6.576, "b": 6.659, "c": 8.26, "beta": 121.79}, "sites": [["Sr", "4e", 0.2089, 0.1382, 0.4084], ["Rh", "4e", 0.3748, 0.5975, 0.3194], ["Sb", "4e", 0.2593, 0.6336, 0.569]], "relaxed_in": "r²SCAN+rVV10", "starting_structure": "a calculated one from the Alexandria database"}, "ground_state": {"method": "r²SCAN+rVV10", "program": "dft", "energy_above_hull_meV_per_atom": 4, "magnetic_order": "none"}, "notes_on_the_results": {"notes": ["The plasma frequency is 2.25 eV at 6° from a, 2.08 along b and 1.55 at 6° from the normal to the ab plane, with a root mean square of 1.99. On their own k-mesh, these sums have 0.26 states per eV and atom at the Fermi level.", "The resistivity times λ is 41.3 × 10⁻¹⁶ Ω m² at 5° from a, 45.1 along b and 82.9 at 5° from the normal to the ab plane, with a harmonic mean of 51.3."]}, "run_times": {"this_property": ["r²SCAN+rVV10 single point with band energies, 8 runs (12 atoms, 150 k-points): from 14 s (bands at 77 k-points) to 42 s (bands at 704 k-points) on 16 vCPUs, summing to 3.5 min.", "BoltzTraP2, band interpolation and Boltzmann transport, 4 runs (12 atoms, 5 bands): from 2 s (77 irreducible k-points) to 8 s (1,408 irreducible k-points) on 4 vCPUs (AMD EPYC), summing to 15 s.", "Together these used 56 vCPU-minutes."]}}